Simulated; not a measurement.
{"material": "amorphous SiO₂/largely crystalline HfO₂ with an oxide layer of Th, at 10.9×10¹⁴ cations/cm²", "family": "thinner and thicker dipole layers between amorphous silica and largely crystalline hafnia", "design": {"dopant": "Th", "codopant": null, "share": 50, "cations": 12}, "added_cations_1e14_per_cm2": {"Th": 10.88}, "method": "Learned potentials made this structure. NEP89 quenched the two films, and PET-MAD relaxed them, and then, with every mass set to 25 u, melted the middle of the stack at 5000 K, held it at 3200 K for 4.5 ps, cooled it to 1400 K in 9 ps and then to 100 K, and relaxed it. r²SCAN at 500 eV (PAW, Γ point, dipole correction) then relaxed it for up to 12 steps, towards 0.12 eV/Å. Atoms tagged 0 stayed where the potentials put them, and those tagged 2 moved as one body. The undoped stacks' and crystalline oxides' values were calculated beforehand in the DFT code, with the same PAW files. A threshold shift is the vacuum step of a blank, which is the same stack with a layer of HfO₂, less this stack's. The blank's layer has as many cations as this one. What HSE06 adds to the blank is taken from a blank with eight. No cell was tested for whether bonds still join the silica to the hafnia.", "check_against_measurements": "At this dose the method failed its check. With La, Al and Y, mean shifts from the blank were 0.37 V off, where predicting no shift gives 0.29, though the three came out in the measured order. From the stack with no layer, which wasn't the check's zero, they were 0.20 V off. The measured values were interpolated or scaled from other doses, and the other elements and quantities are unchecked at this one. No measured shift was compared for Th.", "limits": "There is no silicon channel, gate metal or fixed charge, and the layer was put at the interface by hand. The potentials have no explicit long-range electrostatics. PET-MAD's energies favour large dipoles more than r²SCAN's do, so it probably exaggerates differences between layers. The slab's free faces can set its gap. The melt's height is fixed by an assumed volume for each oxide, which the added thickness mostly repeats.", "note": "This is one small glass. Its step scatters from glass to glass by 0.6 to 1.2 V, depending on the layer, so only the mean of many is a prediction. A state's shares are as the DFT code divides it among the atoms, and another division would give other shares.", "zero_of_the_shifts": "The blank only adds HfO₂ to HfO₂, which should shift nothing, yet its vacuum step lies 0.41 ± 0.05 V from that of the stack with no layer, for an unknown cause. So the zero of these shifts is unsure by about that much, and those from the blank were mostly more negative than the measured ones.", "threshold_shift_of_all_cells_V": {"mean": -0.515, "standard_error": 0.069, "cells": 127, "mean_from_the_stack_with_no_layer": -0.105}, "r2SCAN": {"vacuum_step_hafnia_less_silica_eV": -1.547, "slab_gap_eV": 4.463, "highest_filled_state_shares": {"O": 0.93, "Si": 0.0, "Hf": 0.02, "Th": 0.05}, "lowest_empty_state_shares": {"O": 0.41, "Si": 0.0, "Hf": 0.51, "Th": 0.07}, "threshold_shift_V": -0.399, "largest_force_left_eV_per_angstrom": 0.092, "dopants": {"Th": {"effective_coordination_number": 5.78, "oxygen_bond_angstrom": 2.345, "share_of_its_oxygens_on_Si": 0.49, "share_of_its_oxygens_on_Hf": 0.34}}, "Si_O_Si_bridges": 38, "oxygens_on_one_Si": 20, "O_O_bonds": 0}, "structure_from_the_learned_potentials": {"cell_angstrom": [10.5, 10.5, 31.0], "elements": "O O O O O Si O Si O O O O Si O Si O Si O Si O O O O Si O Si Si Si O Si O O O Si O Si Si O Si Si O O Si O O Si O Si O O O O O O O Si Si O O O O Si O O O O O O Si O O Si O O O O Hf O Hf Hf Hf Hf O O O O O O O Hf O O O O O O Hf O Hf Hf O O O O O O Hf O O O O Hf O Hf O O O Hf O Hf O O O O Hf O O O O O Hf Hf Hf O O Hf Hf O O Hf O Hf Hf Hf O Th O Th Th O O Th O Th O O Th O Th Th O O O Th O O O O O Th O O O O O O Th Th O O", "tags": "111010001010100110011111111010010001111111010010001100111010000001000010112111222221212221211121221211112122112121212222221122122212111112112112111111111111111111111111111111111111", "positions_angstrom": [[4.408, 1.617, 10.323], [2.336, 7.837, 9.813], [7.381, 5.679, 12.31], [7.817, 4.798, 7.849], [4.028, 7.249, 15.419], [1.522, 1.25, 6.098], [5.402, 3.393, 7.592], [4.64, 0.647, 6.229], [6.86, 8.129, 11.81], [2.52, 8.545, 5.278], [3.959, 4.625, 9.666], [1.077, 5.396, 6.578], [4.552, 0.337, 9.331], [9.558, 6.74, 7.81], [8.636, 4.002, 6.692], [9.436, 1.041, 9.111], [5.484, 7.389, 16.115], [3.071, 0.876, 5.984], [10.462, 2.067, 8.451], [5.143, 1.811, 16.227], [6.036, 5.976, 16.715], [7.657, 6.677, 9.754], [6.604, 0.009, 12.659], [0.237, 4.228, 10.548], [0.221, 9.79, 10.671], [2.49, 7.529, 14.919], [6.7, 9.66, 11.277], [1.106, 8.886, 5.995], [0.604, 6.22, 20.554], [4.436, 5.568, 5.597], [0.708, 10.421, 5.535], [0.616, 2.941, 9.659], [4.964, 9.688, 5.595], [10.241, 6.297, 6.39], [1.336, 2.779, 5.492], [7.844, 6.894, 11.366], [3.045, 4.66, 11.026], [2.364, 8.295, 13.488], [3.553, 1.806, 11.7], [9.461, 0.271, 10.539], [5.472, 8.527, 17.297], [9.594, 5.039, 9.791], [2.011, 4.146, 6.124], [1.888, 6.006, 14.848], [1.316, 8.785, 7.622], [4.153, 4.334, 8.076], [4.472, 2.224, 12.987], [5.995, 3.208, 6.067], [0.04, 7.7, 5.612], [4.352, 5.691, 7.217], [6.598, 7.687, 14.958], [0.552, 0.576, 16.09], [7.597, 3.036, 5.962], [9.241, 5.176, 5.723], [3.082, 10.202, 9.166], [9.571, 2.566, 12.808], [3.657, 1.147, 16.112], [9.753, 3.099, 7.433], [10.206, 3.837, 12.021], [5.626, 4.54, 5.202], [3.855, 8.33, 7.517], [4.02, 8.399, 5.887], [4.667, 7.1, 5.151], [5.421, 1.825, 5.463], [1.115, 1.322, 7.643], [5.536, 9.836, 10.161], [2.792, 3.655, 7.478], [5.012, 0.698, 7.813], [2.661, 8.774, 8.539], [3.067, 4.83, 5.083], [2.643, 3.14, 11.484], [8.626, 5.834, 8.778], [4.404, 8.256, 20.056], [7.738, 3.514, 16.205], [2.298, 2.07, 25.916], [4.666, 2.945, 19.191], [3.977, 9.588, 21.818], [5.514, 4.048, 14.707], [7.547, 8.468, 25.489], [2.296, 5.881, 24.394], [0.547, 8.469, 25.492], [0.547, 3.217, 25.491], [7.547, 6.994, 24.101], [9.403, 8.386, 21.69], [0.546, 9.719, 23.907], [2.182, 8.403, 21.443], [0.548, 1.746, 24.101], [5.798, 7.323, 25.915], [0.548, 4.469, 23.909], [5.821, 6.908, 20.764], [9.295, 9.762, 25.862], [0.119, 2.609, 18.76], [0.442, 0.223, 20.108], [7.356, 5.557, 20.292], [9.296, 2.07, 25.915], [7.705, 0.217, 20.251], [4.048, 8.467, 25.492], [7.546, 1.745, 24.101], [5.83, 1.542, 20.337], [5.796, 5.881, 24.393], [2.194, 3.621, 20.821], [4.035, 0.321, 20.228], [5.722, 5.593, 22.294], [5.858, 8.354, 22.135], [2.296, 7.321, 25.917], [9.602, 3.202, 21.444], [5.796, 0.632, 24.391], [9.297, 7.321, 25.917], [5.793, 0.406, 22.146], [9.26, 5.872, 18.373], [4.045, 4.467, 23.91], [0.585, 9.685, 21.816], [7.546, 9.718, 23.905], [2.477, 6.988, 19.956], [4.045, 9.717, 23.908], [1.544, 8.306, 16.009], [2.294, 9.762, 25.865], [2.296, 0.632, 24.392], [0.547, 6.996, 24.102], [9.297, 0.633, 24.39], [5.797, 2.072, 25.916], [5.796, 4.513, 25.868], [0.608, 4.07, 16.576], [9.188, 5.591, 22.165], [7.547, 3.217, 25.492], [4.047, 1.745, 24.102], [10.388, 9.35, 13.414], [4.046, 6.994, 24.105], [7.544, 4.468, 23.908], [2.294, 4.512, 25.868], [7.603, 4.122, 21.663], [9.297, 5.882, 24.392], [7.661, 9.459, 21.823], [2.316, 0.28, 22.344], [5.887, 0.363, 18.493], [4.197, 9.712, 18.54], [3.983, 4.335, 21.749], [9.296, 4.511, 25.865], [2.425, 8.54, 18.612], [9.384, 1.602, 20.143], [5.797, 9.763, 25.865], [0.59, 4.628, 21.802], [9.15, 6.806, 20.16], [4.047, 3.217, 25.493], [8.138, 3.014, 13.48], [8.507, 8.894, 14.398], [0.025, 2.116, 14.028], [7.692, 9.491, 18.11], [0.673, 9.804, 17.878], [3.687, 4.203, 16.779], [3.047, 0.693, 17.586], [0.993, 7.965, 11.556], [1.511, 5.264, 10.729], [5.751, 3.812, 17.415], [9.842, 8.365, 18.969], [7.866, 0.401, 15.325], [9.7, 2.336, 16.385], [5.652, 3.122, 21.732], [0.117, 6.324, 16.78], [2.166, 3.549, 18.417], [2.642, 2.182, 15.347], [2.395, 5.604, 22.341], [7.534, 2.74, 20.027], [6.353, 1.652, 14.188], [9.101, 0.726, 18.098], [9.386, 1.349, 11.761], [9.225, 8.748, 16.5], [3.608, 5.325, 12.367], [9.384, 7.277, 11.744], [3.313, 4.214, 14.404], [4.125, 5.717, 20.227], [8.083, 9.962, 10.521], [3.696, 10.366, 15.151], [1.907, 5.776, 18.386], [9.318, 0.447, 22.228], [7.368, 8.096, 20.02], [1.628, 0.16, 14.067], [7.428, 5.258, 14.453], [9.189, 6.459, 14.962], [2.588, 0.596, 12.113]]}, "structure_after_r2SCAN": {"cell_angstrom": [10.5, 10.5, 31.0], "elements": "O O O O O Si O Si O O O O Si O Si O Si O Si O O O O Si O Si Si Si O Si O O O Si O Si Si O Si Si O O Si O O Si O Si O O O O O O O Si Si O O O O Si O O O O O O Si O O Si O O O O Hf O Hf Hf Hf Hf O O O O O O O Hf O O O O O O Hf O Hf Hf O O O O O O Hf O O O O Hf O Hf O O O Hf O Hf O O O O Hf O O O O O Hf Hf Hf O O Hf Hf O O Hf O Hf Hf Hf O Th O Th Th O O Th O Th O O Th O Th Th O O O Th O O O O O Th O O O O O O Th Th O O", "tags": "111010001010100110011111111010010001111111010010001100111010000001000010112111222221212221211121221211112122112121212222221122122212111112112112111111111111111111111111111111111111", "positions_angstrom": [[4.446, 1.608, 10.285], [2.411, 7.775, 9.771], [7.357, 5.521, 12.162], [7.817, 4.798, 7.849], [4.237, 6.86, 15.053], [1.522, 1.25, 6.098], [5.402, 3.393, 7.592], [4.64, 0.647, 6.229], [6.716, 8.033, 11.717], [2.52, 8.545, 5.278], [3.956, 4.614, 9.659], [1.077, 5.396, 6.578], [4.525, 0.32, 9.302], [9.558, 6.74, 7.81], [8.636, 4.002, 6.692], [9.417, 1.018, 9.048], [5.676, 7.104, 15.781], [3.071, 0.876, 5.984], [10.462, 2.067, 8.451], [5.339, 1.804, 16.32], [6.298, 5.758, 16.446], [7.645, 6.686, 9.71], [6.635, -0.039, 12.47], [0.228, 4.197, 10.547], [0.18, 9.58, 10.429], [2.725, 7.363, 14.579], [6.668, 9.552, 11.136], [1.106, 8.886, 5.995], [0.789, 5.82, 20.153], [4.436, 5.568, 5.597], [0.708, 10.421, 5.535], [0.623, 2.935, 9.643], [4.964, 9.688, 5.595], [10.241, 6.297, 6.39], [1.336, 2.779, 5.492], [7.751, 6.826, 11.329], [3.062, 4.611, 11.021], [2.663, 8.154, 13.167], [3.549, 1.75, 11.635], [9.453, 0.1, 10.381], [5.582, 8.248, 16.932], [9.62, 5.086, 9.817], [2.011, 4.146, 6.124], [1.96, 5.924, 14.588], [1.316, 8.785, 7.622], [4.153, 4.334, 8.076], [4.42, 2.092, 12.967], [5.995, 3.208, 6.067], [0.04, 7.7, 5.612], [4.352, 5.691, 7.217], [6.791, 7.438, 14.657], [0.688, 0.379, 15.836], [7.597, 3.036, 5.962], [9.241, 5.176, 5.723], [3.042, 10.219, 9.138], [9.727, 2.306, 12.703], [3.933, 1.049, 16.05], [9.753, 3.099, 7.433], [10.145, 3.705, 11.97], [5.626, 4.54, 5.202], [3.855, 8.33, 7.517], [4.02, 8.399, 5.887], [4.667, 7.1, 5.151], [5.421, 1.825, 5.463], [1.115, 1.322, 7.643], [5.483, 9.757, 10.067], [2.792, 3.655, 7.478], [5.012, 0.698, 7.813], [2.661, 8.774, 8.539], [3.067, 4.83, 5.083], [2.643, 3.091, 11.448], [8.626, 5.834, 8.778], [4.588, 7.899, 19.705], [7.83, 3.268, 16.172], [2.512, 1.652, 25.47], [4.78, 2.728, 19.236], [4.146, 9.172, 21.42], [5.716, 3.815, 14.417], [7.762, 8.05, 25.043], [2.51, 5.463, 23.948], [0.761, 8.051, 25.046], [0.762, 2.799, 25.045], [7.762, 6.576, 23.655], [9.613, 8.004, 21.245], [0.761, 9.301, 23.461], [2.358, 7.999, 21.072], [0.762, 1.328, 23.656], [6.012, 6.904, 25.469], [0.762, 4.051, 23.463], [6.03, 6.556, 20.337], [9.509, 9.344, 25.416], [0.26, 2.3, 18.343], [0.61, -0.101, 19.722], [7.456, 5.129, 19.761], [9.51, 1.652, 25.469], [7.88, -0.124, 19.861], [4.262, 8.049, 25.046], [7.76, 1.327, 23.655], [6.02, 1.139, 20.054], [6.01, 5.463, 23.947], [2.306, 3.249, 20.327], [4.224, -0.028, 19.907], [5.933, 5.175, 21.815], [6.103, 7.932, 21.744], [2.511, 6.903, 25.472], [9.75, 2.834, 21.026], [6.01, 0.214, 23.945], [9.511, 6.902, 25.471], [6.012, -0.034, 21.762], [9.398, 5.462, 17.955], [4.259, 4.049, 23.464], [0.769, 9.289, 21.387], [7.761, 9.3, 23.459], [2.653, 6.612, 19.559], [4.259, 9.299, 23.462], [1.947, 8.324, 15.642], [2.509, 9.344, 25.42], [2.51, 0.214, 23.946], [0.761, 6.577, 23.656], [9.511, 0.215, 23.944], [6.011, 1.654, 25.47], [6.01, 4.095, 25.422], [0.74, 3.872, 16.197], [9.342, 5.219, 21.699], [7.761, 2.799, 25.046], [4.261, 1.327, 23.656], [10.676, 9.193, 13.243], [4.261, 6.576, 23.659], [7.759, 4.05, 23.462], [2.508, 4.094, 25.422], [7.77, 3.766, 21.237], [9.511, 5.464, 23.946], [7.871, 9.057, 21.381], [2.507, -0.12, 21.912], [6.03, 0.033, 18.163], [4.356, 9.351, 18.225], [4.238, 3.87, 21.157], [9.51, 4.093, 25.419], [2.612, 8.22, 18.282], [9.539, 1.254, 19.75], [6.012, 9.345, 25.419], [0.805, 4.23, 21.358], [9.344, 6.417, 19.706], [4.261, 2.799, 25.047], [8.378, 2.639, 13.59], [8.703, 8.589, 14.043], [0.345, 1.88, 13.78], [7.799, 9.275, 17.59], [0.874, 9.527, 17.565], [4.018, 4.141, 16.693], [3.209, 0.339, 17.342], [1.013, 7.841, 11.445], [1.509, 5.218, 10.776], [6.068, 3.736, 17.536], [10.243, 7.871, 18.56], [7.754, -0.081, 15.27], [9.803, 2.124, 16.104], [5.953, 2.678, 21.488], [0.266, 6.156, 16.447], [2.28, 3.288, 17.954], [2.818, 2.084, 15.471], [2.648, 5.163, 21.865], [7.659, 2.405, 19.548], [6.328, 1.348, 14.167], [9.252, 0.424, 17.741], [9.44, 1.12, 11.659], [9.474, 8.454, 16.168], [3.689, 5.25, 12.334], [9.227, 7.341, 11.84], [3.528, 4.116, 14.357], [4.351, 5.367, 19.718], [8.061, 9.8, 10.37], [4.252, 10.481, 14.881], [2.023, 5.534, 17.96], [9.516, 0.052, 21.808], [7.587, 7.73, 19.563], [1.902, -0.022, 13.962], [7.615, 4.939, 14.27], [9.35, 6.263, 14.618], [2.592, 0.5, 11.931]]}, "run_times": ["melt and quench of 2 cells with the learned potential PET-MAD, 64 runs (180 atoms): 2,198 to 5,347 s each on 4 vCPUs (AMD EPYC, Intel Xeon).", "r²SCAN relaxation, 127 runs (180 atoms): 214 to 1,680 s each on 16 vCPUs (AMD EPYC, Intel Xeon).", "HSE06 single point, 4 runs (180 atoms): 546 to 1,137 s each on 16 vCPUs (AMD EPYC, Intel Xeon)."]}